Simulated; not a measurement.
{"formula": "PrFe(CN)6·4H2O", "space_group": "Cmcm", "property": "band gap", "method": {"name": "HSE06, without phonons or spin–orbit coupling", "program": "our DFT code", "known_error": "In our tests on 44 magnetic insulators of 3d metals, HSE06 missed the measured gap, mostly an edge of absorption, by 0.7 eV on average, and was usually too wide."}, "notes": ["Real 4f levels can lie within the gap, and absorb light below it.", "Excitations within a partly filled d shell can absorb light far below this gap.", "Coordinates of k are in the reciprocal axes of the conventional cell.", "The remaining notes are on the crystal's structure and ground state.", "Pr is calculated as trivalent, with its 4f electrons held in the core, so their moment and levels are left out. Its PAW file is pslibrary's, regenerated with an added f projector that was set by agreement with VASP.", "Pr's filled 4f level can really lie above the anions' bands, and narrow the gap greatly. Pr₂O₃'s measured optical gap is 3.9 eV (quoted by Boust et al., arXiv:2110.00400), while in our test HSE06 gave 5.3 with Pr's 4f shell frozen.", "r²SCAN+rVV10 can choose the wrong magnetic order, or give one to a crystal that really has none."], "caution": "The crystal's structure or ground state is in some doubt; see the notes after the results.", "values": {"band_gap_eV": 2.95, "gap_type": "indirect", "valence_top_at": "zone-boundary point k = (0, 1, 0.5)", "conduction_bottom_at": "Γ", "least_direct_gap_eV": 3.03, "least_direct_gap_at": "zone-boundary point k = (0, 1, 0)"}, "structure": {"cell": {"a": 7.508, "b": 12.775, "c": 13.543}, "sites": [["Pr", "4c", 0, 0.3199, 0.25], ["Fe", "4a", 0, 0, 0], ["C", "8f", 0, 0.1381, 0.051], ["C", "16h", 0.1831, 0.0437, 0.5877], ["O", "8f", 0, 0.3488, 0.6032], ["O", "8g", 0.2403, 0.7035, 0.25], ["N", "8f", 0, 0.2229, 0.0826], ["N", "16h", 0.2019, 0.4287, 0.1388], ["H", "8f", 0, 0.3159, 0.5384], ["H", "8f", 0, 0.4236, 0.5923], ["H", "16h", 0.1683, 0.3139, 0.692]], "relaxed_in": "r²SCAN+rVV10", "starting_structure": "a measured one from the Crystallography Open Database"}, "ground_state": {"method": "r²SCAN+rVV10", "program": "our DFT code", "energy_above_hull_meV_per_atom": 259, "band_gap_eV": 0.81, "magnetic_order_without_4f_moments": "antiferromagnetic", "kind_of_order_is_decided_in_this_method": false}, "notes_on_the_results": {"notes": ["The remaining notes are on the crystal's structure and ground state.", "The magnetic order is undecided, since the lowest states are too close to rank with confidence.", "The gap depends on the order: in r²SCAN+rVV10 and on the same k-points, another state, with a net moment of 1.0 μB per formula unit, has a gap that is 0.10 eV narrower."]}, "run_times": {"this_property": ["Our DFT code, HSE06 single point with band energies (52 atoms, 16 k-points, bands at 4 k-points, spin-polarised): 9.2 min on 32 vCPUs (Intel Xeon)."]}}